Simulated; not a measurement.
{"formula": "BaY2Mg9", "space_group": "R-3m", "property": "relaxed structure and formation energy", "method": {"name": "r²SCAN", "program": "dft", "known_error": "On alloys and other crystals with few anions or none in our tests, it missed measured formation enthalpies by 0.05 eV per atom and volumes by 1.5% on average. Its competing phases and elements may have used any of our builds. Put on one zero, their energies agreed within 0.13 meV per atom in nine of ten, but about one magnetic run in fifty ended in another state."}, "notes": ["A learned potential took the relaxation's first steps, and DFT finished it. No distortion of lower symmetry was looked for, except any that an order of spins or orbitals brings, so the crystal may be unstable against one.", "The hull is built from a list of measured and predicted phases of these elements, in the same method. Most of those were relaxed by a learned potential and then loosely by DFT, which in a few left the potential's cell as it was.", "In our tests the cohesive energies of 22 transition metals missed by 0.4 eV per atom on average, and a compound carries its elements' errors in proportion.", "The states at the Fermi level are averaged over about 0.1 eV.", "A label such as Mg1 counts that element's sites, in the structure's order.", "The formation energy is relative to bcc Ba, hcp Y (ferromagnetic in r²SCAN, unlike the real metal; the moments lower that metal by about 40 meV per Y atom) and hcp Mg.", "Our list of phases has no other structure of this formula, so none was compared."], "caution": "Some of these results are doubtful; see the notes after them.", "structure": {"cell": {"a": 6.186, "c": 29.886}, "sites": [["Ba", "3a", 0, 0, 0], ["Y", "6c", 0, 0, 0.1483], ["Mg", "3b", 0, 0, 0.5], ["Mg", "6c", 0, 0, 0.3345], ["Mg", "18h", 0.1637, 0.8363, 0.2471]], "relaxed_in": "r²SCAN", "before_relaxation": {"source": "a calculated one from the Alexandria database", "space_group": "R-3m", "cell": {"a": 6.184, "c": 29.97}, "sites": [["Ba", "3a", 0, 0, 0], ["Y", "6c", 0, 0, 0.1489], ["Mg", "3b", 0, 0, 0.5], ["Mg", "6c", 0, 0, 0.3344], ["Mg", "18h", 0.1638, 0.8362, 0.2468]]}}, "values": {"formation_energy_eV_per_atom": -0.083, "energy_above_hull_meV_per_atom": 11, "cohesive_energy_eV_per_atom": 2.22, "band_gap_eV": 0.0, "states_at_fermi_level_per_eV_per_atom": 0.77, "unenhanced_sommerfeld_coefficient_mJ_per_K2_per_mol_of_atoms": 1.8, "density_g_per_cm3": 2.69, "volume_Å3_per_atom": 27.51, "magnetic_order": "ferromagnetic", "kind_of_order_is_decided_in_this_method": false, "net_moment_μB_per_formula_unit": 0.46, "dimensions_of_bonding": 3, "is_polar": false, "nearest_neighbours_Å": {"Mg–Mg": 3.01, "Y–Mg": 3.43, "Ba–Mg": 3.57}, "neighbours": {"Ba": "18 Mg (6 at 3.57 and 12 at 4.03 Å) and 2 Y at 4.43 Å", "Y": "12 Mg (3 at 3.43 and 9 at 3.61 Å), 3 Y at 3.74 Å and 1 Ba at 4.43 Å", "Mg1": "6 Mg at 3.01 Å and 6 Y at 3.61 Å [icosahedron]", "Mg2": "9 Mg (3 at 3.13, 3 at 3.15 and 3 at 3.57 Å) and 3 Ba at 3.57 Å", "Mg3": "7 Mg at 3.01 to 3.15 Å, 3 Y (1 at 3.43 and 2 at 3.61 Å) and 2 Ba at 4.03 Å [icosahedron]"}, "lowest_mixture_of_other_formulas": [{"formula": "YMg3", "space_group": "Fm-3m", "share_of_atoms": 0.667, "formation_energy_eV_per_atom": -0.097, "structure_is_from": "the Materials Project"}, {"formula": "Ba6Mg23", "space_group": "Fm-3m", "share_of_atoms": 0.22, "formation_energy_eV_per_atom": -0.084, "structure_is_from": "the Materials Project"}, {"formula": "BaMg2", "space_group": "P6_3/mmc", "share_of_atoms": 0.114, "formation_energy_eV_per_atom": -0.097, "structure_is_from": "the Materials Project"}], "energy_above_that_mixture_meV_per_atom": 11}, "notes_on_the_results": {"notes": ["The relaxed crystal is itself among the listed phases, one from Alexandria.", "The magnetic order is undecided, since a rougher run with opposed spins, which are slight within the atomic spheres, ended near or below parallel spins and wasn't followed up. DFT often gives a metal weak moments that the real one lacks, so this one's may not be real."]}, "run_times": {"relaxation_and_ground_state": ["The learned potential PET-MAD, first guess at the structure, which DFT may not use (12 atoms): 14 s on 4 vCPUs (AMD EPYC).", "r²SCAN single point, 6 runs (12 atoms): from 8 s (108 k-points, light settings) to 38 s (128 k-points, spin-polarised, light settings) on 4 vCPUs (AMD EPYC), summing to 2.1 min.", "r²SCAN single point, 5 runs (spin-polarised): from 9 s (24 atoms, 64 k-points, light settings) to 23 s (12 atoms, 256 k-points) on 16 vCPUs (AMD EPYC), summing to 79 s.", "r²SCAN relaxation, 2 runs (12 atoms, 108 k-points, spin-polarised, 4 steps): 20 to 21 s each on 16 vCPUs (AMD EPYC).", "r²SCAN single point with band energies (12 atoms, 256 k-points, bands at 98 k-points, spin-polarised): 30 s on 16 vCPUs (AMD EPYC).", "Together these used 49 vCPU-minutes."]}}